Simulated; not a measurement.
{"formula": "ScFe6Sn6", "space_group": "P6/mmm", "property": "Bader charges", "method": {"name": "r²SCAN, with Bader's analysis of the density", "program": "our DFT code", "known_error": "In our tests on over 100 crystals, our DFT code's and VASP's mean charges of an element differed by 0.01 e in the median, and by about 0.3 e at most, in perchlorates, where our DFT code's match a calculation with all the electrons."}, "notes": ["Sites are numbered by element in the order of the structure's list, and are given only where an element's atoms differ by 0.05 e or more.", "A Bader charge is not an oxidation state: in a salt it's usually smaller, and in an alloy it also counts how the atoms share the space.", "Our own script averages the atoms' charges, and gives any maximum of the density on a bond between two like atoms of a non-metal or metalloid to those atoms.", "Electrons between the atoms, as in an electride, count as an atom's unless the density has a maximum there.", "The values leave out spin–orbit coupling.", "The remaining notes are on the crystal's structure and ground state.", "r²SCAN puts the magnetic metals Cr, Fe and Co too low in energy beside many of their compounds, so one that has been made can seem unstable, most of all where that element is among its competing phases. r²SCAN puts grey tin, the reference for Sn, about 0.1 eV per atom too far below white tin, the metal (against the real difference in Mehl et al., arXiv:2010.07168). So a metal's formation energy can be about 0.1 eV too high for each Sn atom, as our fit to measured intermetallics also finds, with a wide scatter. That changes its energy above the hull only where elemental Sn is a competing phase.", "r²SCAN can give a metal moments that are too large, or that the real one lacks, and can choose the wrong order."], "structure": {"cell": {"a": 5.367, "c": 8.911}, "sites": [["Sc", "1a", 0, 0, 0], ["Fe", "6i", 0.5, 0, 0.2467], ["Sn", "2c", "1/3", "2/3", 0], ["Sn", "2d", "1/3", "2/3", 0.5], ["Sn", "2e", 0, 0, 0.331]], "relaxed_in": "r²SCAN", "starting_structure": "a calculated one from the Materials Project"}, "values": {"mean_charges_e": {"Sc": 1.45, "Fe": 0.01, "Sn": -0.25}, "charges_of_unlike_sites_e": {"Sn1": -0.5, "Sn2": 0.03, "Sn3": -0.27}, "mean_basin_volumes_Å3": {"Sc": 12.1, "Fe": 13.5, "Sn": 21.6}}, "ground_state": {"method": "r²SCAN", "program": "our DFT code", "energy_above_hull_meV_per_atom": 51, "magnetic_order": "antiferromagnetic"}, "run_times": {"this_property": ["Our DFT code, r²SCAN single point with Bader charges (13 atoms, 486 k-points, spin-polarised): 45 s on 16 vCPUs (AMD EPYC)."]}}